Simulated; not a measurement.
{"formula": "ScPt2Ga", "space_group": "I4/mmm", "property": "plasma frequency and Fermi velocity", "method": {"name": "r²SCAN", "program": "The DFT code and BoltzTraP2 26.3.1", "known_error": "In our tests on 28 metals, its plasma frequencies missed the measured ones by 13% in the median and were mostly too high, most of all in the magnets Fe and FeSn, at 1.7 and 2.6 times the measured."}, "notes": ["BoltzTraP2 interpolated the bands from 5169 irreducible k-points. The sums over the Fermi surface are at 300 K, without spin–orbit coupling. The plasma frequency is Drude's, unscreened. All electrons are taken to have one mean free path λ, which isn't calculated. Correlations that make electrons heavier are left out."], "structure": {"cell": {"a": 4.064, "c": 7.657}, "sites": [["Sc", "2a", 0, 0, 0], ["Pt", "4d", 0, 0.5, 0.25], ["Ga", "2b", 0, 0, 0.5]], "relaxed_in": "r²SCAN", "starting_structure": "a calculated one from the Open Quantum Materials Database"}, "values": {"plasma_frequency_eV": 2.48, "rms_fermi_velocity_1e5_m_per_s": 4.82, "resistivity_times_mean_free_path_1e-16_ohm_m2": 42.2, "lowest_plasma_frequency_eV": 2.15, "highest_plasma_frequency_eV": 3.03, "resistivity_times_mean_free_path_along_best_axis_1e-16_ohm_m2": 29.7, "resistivity_times_mean_free_path_along_worst_axis_1e-16_ohm_m2": 53.4}, "ground_state": {"method": "r²SCAN", "program": "dft", "energy_above_hull_meV_per_atom": 69, "magnetic_order": "none"}, "notes_on_the_results": {"notes": ["The plasma frequency is 2.15 eV in the ab plane and 3.03 along c, with a root mean square of 2.48. On their own k-mesh, these sums have 0.16 states per eV and atom at the Fermi level.", "The resistivity times λ is 53.4 × 10⁻¹⁶ Ω m² in the ab plane and 29.7 along c, with a harmonic mean of 42.2.", "The remaining notes are on the crystal's structure and ground state.", "Another structure of this formula, one from OQMD in space group P6_3/mmc, lies 62 meV per atom below the crystal.", "Spin–orbit coupling takes the ground state's density of states at the Fermi level from 0.18 to 0.13 per eV per atom."]}, "run_times": {"this_property": ["r²SCAN single point with band energies, 7 runs (4 atoms, 800 k-points): from 12 s (bands at 114 k-points) to 24 s (bands at 725 k-points) on 4 vCPUs (Intel Xeon), summing to 2.1 min.", "r²SCAN single point with band energies, 4 runs (4 atoms, 800 k-points): from 10 s (bands at 1,881 k-points) to 17 s (bands at 1,723 k-points) on 16 vCPUs (Intel Xeon), summing to 56 s.", "BoltzTraP2, band interpolation and Boltzmann transport, 4 runs (4 atoms, 4 bands): from 5 s (114 irreducible k-points) to 23 s (1,881 irreducible k-points) on 4 vCPUs (AMD EPYC), summing to 42 s.", "BoltzTraP2, band interpolation and Boltzmann transport (4 atoms, 4 bands, 5,169 irreducible k-points): 2.1 min on 32 vCPUs (AMD EPYC).", "Together these used 94 vCPU-minutes."]}}